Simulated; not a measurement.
{"formula": "NaVO2", "space_group": "C2/m", "property": "lattice thermal conductivity", "of": {"temperature_K": 300}, "method": {"name": "the phonons' Boltzmann equation with three-phonon, four-phonon and isotope scattering but none by spins, and wave-like tunnelling between branches, on forces from r²SCAN+U", "program": "The DFT code, phono3py 4.13 and FourPhonon 1.3, with our own scripts for the force constants", "known_error": "Our test against measurement left out runs that failed such a check."}, "notes": ["The forces are those of the antiferromagnetic state that was calculated, at 0 K. Heat that the spins carry is left out, and so is their scattering of phonons. That scattering would lower the lattice's part, above all where the spins are disordered. In our test at 300 K, MnF₂, MnO and MnTe, and NiO and Fe₂O₃ with a U, came out at 0.7 to 1.4 times their measured conductivities, but Cr₂O₃ at 3.4 times.", "The crystal is taken as perfectly ordered, and any mixing of its elements on one kind of site, as in a solid solution, would usually lower the conductivity, and greatly if their masses differ widely.", "Wavevectors q are in the reciprocal axes of the conventional cell.", "The remaining notes are on the crystal's structure and ground state.", "In our tests on oxides, the gap in r²SCAN with a U missed measured ones by 0.5 eV on average, and was about as often too wide as too narrow.", "r²SCAN+U can choose the wrong magnetic order, or give one to a crystal that really has none.", "With a U, an order of the d orbitals can distort a crystal far more than it really does."], "caution": "Some of these results are doubtful; see the notes after them.", "values": {"conductivity_W_per_m_K": null}, "structure": {"cell": {"a": 5.27, "b": 2.971, "c": 5.637, "beta": 108.67}, "sites": [["Na", "2a", 0, 0, 0], ["V", "2d", 0, 0.5, 0.5], ["O", "4i", 0.2288, 0, 0.7028]], "relaxed_in": "r²SCAN+U (U = 1 eV on V)", "starting_structure": "a calculated one from the Materials Project"}, "ground_state": {"method": "r²SCAN+U", "program": "dft", "energy_above_hull_meV_per_atom": 0, "magnetic_order": "antiferromagnetic", "kind_of_order_is_decided_in_this_method": false}, "notes_on_the_results": {"notes": ["The conductivity isn't settled, since the fitted force constants miss the harmonic forces by 5.0%, where the limit is 5%. That is a failure of the fit, which in a magnet or a metal can come of the electrons changing their state as the atoms move.", "The solution itself came to 11.4 W/(m K), as a mean over directions. That and the figures below may be far off, and count as no values. The force constants were fitted to the forces in 140 randomly displaced supercells, with Born charges found by perturbation theory with PBEsol+U, on the crystal as relaxed in that, with a U of 2.4 eV on V.", "By direction, the solution came to 13.9 W/(m K) along a, 13.0 along b and 8.10 along c, and its principal values are 7.28, 13.0 and 13.9. The lowest lies 2° from the normal to a and b.", "The heat capacity is 3.13 MJ/(m³ K). In displacements as large as classical thermal motion's, the cubic forces are 17% of the harmonic ones. The strongest bonds set that figure, which says little of a loosely held atom. Over all the modes, most of which carry little heat, the phonons' widths are on average 2.1% of their frequencies. Four-phonon collisions make 5% of the scattering of those that carry the heat.", "Half of the heat is carried by phonons below 144 cm⁻¹, and nine tenths below 263, in a spectrum that reaches 644. Half is carried by free paths of over 14 nm, in modes that hold 3.4% of the heat capacity. Half is carried by phonons that are faster than 3.9 km/s, and half by those that live longer than 3.4 ps. These medians follow whichever modes still carry the heat, so more scattering can raise them.", "By frequency, in steps of 50 cm⁻¹ from zero, the shares of the heat are 11, 20, 22, 20, 15, 6, 1 and 1%, with 4% above 400. By branch, counted from the lowest at each wavevector, the first 6 carry 26, 27, 25, 8, 6 and 2%, and the other 6 together 6%.", "These are the 8 modes with the largest shares of the heat on this mesh of 3,762 wavevectors, each with its number of equivalent wavevectors, its frequency, speed and lifetime, and their joint share: branch 3 at q = (1/11, 0, 0), ×2, 45 cm⁻¹, 7.3 km/s, 39 ps, 1.8%; branch 3 at q = (0, 0, 1/9), ×2, 50 cm⁻¹, 7.1 km/s, 32 ps, 1.6%; branch 3 at q = (0, 1/19, 0), ×2, 51 cm⁻¹, 8.6 km/s, 21 ps, 1.3%; branch 1 at q = (1/11, 0, −1/9), ×2, 30 cm⁻¹, 4.0 km/s, 82 ps, 1.2%; branch 3 at q = (1/11, 1/19, −1/9), ×4, 69 cm⁻¹, 7.1 km/s, 15 ps, 1.1%; branch 2 at q = (1/11, 0, −1/9), ×2, 34 cm⁻¹, 4.5 km/s, 61 ps, 1.1%; branch 2 at q = (0, 1/19, 1/9), ×4, 45 cm⁻¹, 4.9 km/s, 25 ps, 0.9%; branch 3 at q = (1/11, 1/19, 0), ×4, 67 cm⁻¹, 7.9 km/s, 9.2 ps, 0.8%. The modes nearest Γ also stand for the longer waves that the mesh misses, so their shares, and those of the lowest frequencies, depend on the mesh.", "It would be 6% higher without four-phonon scattering, the same with one isotope of each element, and 3% lower by relaxation times, which treat every collision as resisting the flow. Tunnelling between modes gives 2% of it, or 0.28 W/(m K), which is left out of the shares of the heat above. Our own correction for the longest sound waves, which phono3py's mesh samples poorly, gives 7% of the conductivity. In grains of 100 nm, whose walls scatter every phonon, it is 9.08 W/(m K), or 80% as much. That includes 0.28 W/(m K) of tunnelling, which was calculated again with the walls' scattering added to the modes' widths. Of the heat in those grains, tunnelling aside, half is carried below 161 cm⁻¹ and nine tenths below 280, and the lowest three branches carry 74%. With tunnelling, the conductivity within such a grain is 11.1 W/(m K) along a, 10.8 along b and 6.01 along c.", "By the fitted force constants, the lowest optical mode at Γ is 192 cm⁻¹, moving the atoms mostly along b, with 76% of its kinetic energy on Na and 21% on V; and the lowest mode of the waves that double the cell, at q = (0, 0, 1/2), is 93 cm⁻¹, moving the atoms mostly along b, with 68% of its kinetic energy on V and 32% on O. A mode can be low because its atoms are heavy, so these shares needn't show which atom is held most loosely.", "A separate calculation of its harmonic spectrum, by frozen waves, found no imaginary mode at its own wavevectors.", "The remaining notes are on the crystal's structure and ground state.", "The crystal's structure is within 0.1 Å of space group R-3m.", "The crystal's relaxation began in space group R-3m with 4 atoms in the primitive cell, and didn't keep that symmetry.", "The magnetic order is undecided, since the states that were compared may fill their orbitals differently."]}, "run_times": {"this_property": ["Drawing of randomly displaced supercells: 1 s on 4 vCPUs (Intel Xeon).", "r²SCAN+U single point, 124 runs (spin-polarised): from 11 s (24 atoms, 36 k-points) to 73 s (40 atoms, 36 k-points) on 16 vCPUs (AMD EPYC), summing to 63 min.", "r²SCAN+U single point, 20 runs (24 atoms, spin-polarised): from 36 s (18 k-points) to 65 s (24 k-points) on 4 vCPUs (AMD EPYC), summing to 15 min.", "PBEsol+U single point, 5 runs (8 atoms, spin-polarised): from 7 s (80 k-points, light settings) to 16 s (540 k-points) on 4 vCPUs (AMD EPYC), summing to 50 s.", "PBEsol+U search for the lowest filling of the orbitals, 2 runs (8 atoms, 36 k-points, spin-polarised, light settings): 3 to 15 s each on 4 vCPUs (AMD EPYC).", "PBEsol+U relaxation (8 atoms, 135 k-points, spin-polarised, 8 steps): 15 s on 4 vCPUs (AMD EPYC).", "PBEsol+U single point with band energies (8 atoms, 540 k-points, bands at 198 k-points, spin-polarised): 13 s on 16 vCPUs (AMD EPYC).", "PBEsol+U single point with band energies (8 atoms, 540 k-points, bands at 37 k-points, spin-polarised): 15 s on 4 vCPUs (AMD EPYC).", "PBEsol+U DFPT permittivity and Born charges with their ground state (8 atoms, 270 k-points, 384-point k-mesh for the field's response in a reduced basis, 864-point k-mesh for the sum of the electric susceptibility, spin-polarised): 2.4 min on 16 vCPUs (AMD EPYC).", "phono3py and FourPhonon, phonon Boltzmann transport with three-phonon scattering and randomly sampled four-phonon processes, after a fit of force constants to given forces (4 atoms, 3,762 three-phonon q-points): 8.2 min on 16 vCPUs (Intel Xeon).", "Together these used 21 vCPU-hours."]}}